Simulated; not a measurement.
{"formula": "Ca3Al2Si3O12", "space_group": "Ia-3d", "property": "relaxed structure and ground state", "method": {"name": "r²SCAN0", "program": "dft", "in_general": "The crystal is relaxed with density functional theory in a plane-wave PAW code, using r²SCAN0, a hybrid of r²SCAN with a quarter of exact exchange, with spin. DFT starts from a learned potential's guess (PET-MAD or PET-OMat) where that lies near the starting structure, and from the starting structure too where the guess goes far. A few collinear magnetic orders are tried wherever a moment survives, and the relaxation keeps the starting symmetry unless such an order lowers it. All this is at 0 K, for perfectly ordered crystals, without zero-point energy, spin–orbit coupling, a Hubbard U or long-range dispersion forces. Here r²SCAN relaxes each crystal first and searches its magnetic orders. r²SCAN0 then relaxes it again on a coarser k-mesh, and its energy is corrected to the usual mesh by the change that r²SCAN shows between the two. In HSE06, where we tested it, that leaves an error of about 2 meV per atom in an insulator, and up to 20 in a metal. Where both functionals give a crystal no moments and a gap of over 0.15 eV, and r²SCAN shows that the coarser mesh displaces its structure, that is corrected in the same way."}, "structure": {"cell": {"a": 11.786}, "sites": [["Ca", "24c", 0.125, 0, 0.25], ["Al", "16a", 0, 0, 0], ["Si", "24d", 0.375, 0, 0.25], ["O", "96h", 0.0384, 0.0449, 0.6512]], "relaxed_in": "r²SCAN0", "starting_structure": "a measured one from the Crystallography Open Database", "before_relaxation": {"space_group": "Ia-3d", "cell": {"a": 11.847}, "sites": [["Ca", "24c", 0.125, 0, 0.25], ["Al", "16a", 0, 0, 0], ["Si", "24d", 0.375, 0, 0.25], ["O", "96h", 0.0382, 0.0453, 0.6514]]}}, "values": {"volume_Å3_per_atom": 10.23, "density_g_per_cm3": 3.66, "formation_energy_eV_per_atom": -3.371, "band_gap_eV": 8.34, "least_direct_gap_eV": 8.34, "magnetic_order": "none"}, "measured": ["Measured at 293 K: a = 11.847 Å (Geiger and Armbruster, American Mineralogist 82, 740, 1997; COD 9001868). The relaxed volume is 1.5% smaller. In the measured cell, the relaxed fractional coordinates put every atom within 0.01 Å of its measured place."], "notes_on_the_results": {"notes": ["Relaxed Ca₃Al₂Si₃O₁₂: space group Ia-3d, 80 atoms in the primitive cell, 10.23 Å³ per atom, 3.66 g/cm³", "Neighbours: Ca has 8 O (4 at 2.31 and 4 at 2.48 Å). Al has 6 O at 1.91 Å [AlO₆ octahedron]. Si has 4 O at 1.64 Å [SiO₄ tetrahedron, angles 103 to 113°]. O has 1 Si at 1.64 Å, 1 Al at 1.91 Å (Si–O–Al 136°) and 2 Ca at 2.31 and 2.48 Å. The shortest Ca–Si distance is 2.95 Å, Ca–Al 3.29 Å, Al–Si 3.29 Å, Ca–Ca 3.61 Å and Si–Si 3.61 Å.", "Formation energy: −3.371 eV per atom, from fcc Ca (space group Fm-3m), fcc Al (space group Fm-3m), Si (space group Fd-3m) and O₂ molecules.", "Magnetism: no moments.", "r²SCAN had relaxed the crystal to 10.39 Å³ per atom.", "Band gap (r²SCAN0): 8.34 eV, direct, at Γ. On this structure r²SCAN's gap is 5.95 eV, and direct."]}, "run_times": {"this_calculation": ["The learned potential PET-MAD, first guess at the structure, which DFT may not use (80 atoms): 11 s on 4 vCPUs (Intel Xeon).", "r²SCAN single point, 3 runs (80 atoms): from 22 s (2×2×2 k-mesh) to 98 s (3×3×3 k-mesh, spin-polarised) on 4 vCPUs (Intel Xeon), summing to 3.2 min.", "r²SCAN single point (80 atoms, 4×4×4 k-mesh): 20 s on 16 vCPUs (AMD EPYC).", "r²SCAN relaxation (80 atoms, 3×3×3 k-mesh, 4 steps): 10 s on 16 vCPUs (AMD EPYC).", "r²SCAN0 relaxation (80 atoms, 2×2×2 k-mesh, 5 steps): 61 s on 32 vCPUs (AMD EPYC).", "r²SCAN single point with band energies, 3 runs (80 atoms, 3×3×3 k-mesh): from 31 s to 51 s (both of those: bands at 8 k-points) on 4 vCPUs, summing to 2.0 min.", "r²SCAN0 single point (80 atoms, 2×2×2 k-mesh): 47 s on 16 vCPUs (Intel Xeon Platinum 8375C).", "Together these used 75 vCPU-minutes."]}}